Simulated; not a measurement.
{"formula": "K2NaSbF6", "space_group": "P2_1/c", "property": "Bader charges", "method": {"name": "r²SCAN, with Bader's analysis of the density", "program": "our DFT code", "known_error": "In our tests on over 100 crystals, our DFT code's and VASP's mean charges of an element differed by 0.01 e in the median, and by about 0.3 e at most, in perchlorates, where our DFT code's match a calculation with all the electrons."}, "notes": ["A Bader charge is not an oxidation state: in a salt it's usually smaller, and in an alloy it also counts how the atoms share the space.", "Our own script averages the atoms' charges, and gives any maximum of the density on a bond between two like atoms of a non-metal or metalloid to those atoms.", "The values leave out spin–orbit coupling.", "The remaining notes are on the crystal's structure and ground state.", "The gap of a halide in r²SCAN is typically 25 to 35% too narrow, by our tests.", "With spin–orbit coupling a gap in r²SCAN is usually too narrow, so it needn't be nearer the real one than the gap without."], "values": {"mean_charges_e": {"K": 0.9, "Na": 0.9, "Sb": 2.23, "F": -0.82}, "mean_basin_volumes_Å3": {"K": 19.7, "Na": 8.0, "Sb": 15.2, "F": 17.2}}, "structure": {"cell": {"a": 6.117, "b": 6.242, "c": 10.578, "beta": 124.84}, "sites": [["K", "4e", 0.2369, 0.0447, 0.7487], ["Na", "2a", 0, 0, 0], ["Sb", "2d", 0.5, 0, 0.5], ["F", "4e", 0.1702, 0.2033, 0.4576], ["F", "4e", 0.2526, 0.7153, 0.4542], ["F", "4e", 0.3377, 0.0284, 0.2543]], "relaxed_in": "r²SCAN", "starting_structure": "a calculated one from the Alexandria database"}, "ground_state": {"method": "r²SCAN", "program": "our DFT code", "energy_above_hull_meV_per_atom": 77, "magnetic_order": "none"}, "run_times": {"this_property": ["Our DFT code, r²SCAN single point with Bader charges (20 atoms, 120 k-points): 15 s on 16 vCPUs (Intel Xeon)."]}}